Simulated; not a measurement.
{"formula": "Ta2VC2", "space_group": "C2/m", "property": "surface energy and work function", "of": {"face": "(0 1 0)", "termination": "Ta2VC2, with Ta2VC2 at 2.24 Å beneath it as cut"}, "method": {"name": "r²SCAN on a slab", "program": "dft", "known_error": "In our r²SCAN tests, work functions were 0.2 eV too low on average and up to 0.7 (37 faces of 16 crystals), and five elements' mean surface energies within 21% of measurement; compounds' are untested."}, "notes": ["The surface stress is rough: in our test on one face of a metal, it went from 0.8 to 1.9 N/m with the mesh and the thickness.", "The cut breaks 22.3 Ta–V (2.95 to 3.05 Å), 18.6 Ta–Ta (3.10 to 3.16 Å) and 14.9 Ta–C (2.24 Å) bonds per nm², for the two new faces together.", "The slab is bare and stoichiometric. A learned potential (PET-OMat) chose its cut and starting positions, from which r²SCAN relaxed it. A reconstruction may have been missed, and no other thickness was tried.", "The values leave out spin–orbit coupling."], "structure": {"cell": {"a": 9.738, "b": 4.483, "c": 6.009, "beta": 113.35}, "sites": [["Ta", "4i", 0.0163, 0, 0.2637], ["Ta", "4i", 0.3275, 0, 0.9049], ["V", "4i", 0.3515, 0, 0.4006], ["C", "4i", 0.1681, 0, 0.0869], ["C", "4i", 0.4966, 0, 0.7443]], "relaxed_in": "r²SCAN", "starting_structure": "a calculated one from the Alexandria database", "slab": {"atoms": 50, "thickness_A": 11.2, "surface_cell": {"a": 6.01, "b": 9.2, "gamma": 103.5}}}, "values": {"surface_energy_J_per_m2": 2.22, "work_function_eV": 4.14, "tensile_surface_stress_averaged_over_directions_N_per_m": 3.3, "outer_atoms_move_out_from_slab_middle_A": {"Ta": -0.12, "C": 0.1, "V": -0.11}}, "ground_state": {"method": "r²SCAN", "program": "dft", "energy_above_hull_meV_per_atom": 43, "magnetic_order": "none"}, "run_times": {"this_property": ["The learned potential PET-OMat, first guess at the structure, which DFT may not use (10 atoms): 10 s on 4 vCPUs (AMD EPYC).", "The learned potential PET-OMat, screening and relaxations of candidate slabs, 3 runs (at most 112 atoms): from 25 s (1 face) to 2.4 min (15 faces) on 16 vCPUs, summing to 3.5 min.", "r²SCAN relaxation in a fixed cell, 3 runs (cell with vacuum): from 39 s (50 atoms, 24 k-points, 5 steps) to 48 s (30 atoms, 81 k-points, 7 steps) on 16 vCPUs, summing to 2.1 min.", "r²SCAN single point, 6 runs: from 28 s (10 atoms, 2,028 k-points) to 81 s (30 atoms, 169 k-points, cell with vacuum) on 16 vCPUs (AMD EPYC), summing to 4.8 min.", "Together these used 2.8 vCPU-hours.", "These runs were for 3 cuts of its faces together."]}}